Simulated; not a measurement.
{"formula": "Zn2OS", "space_group": "I-42d", "property": "point defect", "of": {"defect": "N on S's site"}, "method": {"name": "r²SCAN supercell at one k-point, searched from several starting structures in PBEsol, relaxed in VASP, given its energies by single points in our DFT code, corrected for its size, and set against HSE06's band edges", "program": "VASP 6.6.1 for the supercells' structures, with our DFT code for their energies, our DFT code for the band edges and the permittivity, and pydefect 0.10.1 for the correction", "known_error": "Twenty-four acceptors' levels were 0.26 eV from measured ones on average, and mostly too deep; formation energies were 0.5 eV off for Schottky and Frenkel pairs, nearly all in halides, and a like calculation of neutral oxygen vacancies was 0.8 eV off. All those tests but the oxygen vacancies' had VASP's energies for the supercells, and not our DFT code's. The cells weren't relaxed again in our DFT code, which would usually change the energies only slightly. A capture's relaxation and emission peak are more sensitive to that."}, "notes": ["Charges from +3 to −1 were calculated, in a supercell of 64 atoms whose images lie 9.9 Å apart. There, at one mean-value k-point, away from Γ, VASP relaxed 18 defect structures with PBEsol, and then, with r²SCAN, the best at each charge that the defect held. A relaxation stops, often at its first step in the second functional, once it is predicted to gain under 4 meV more in the first or 8 meV in the second, and that gain is counted. One that runs out of steps may have up to 50 meV left. The size correction (after Kumagai and Oba) uses a static permittivity of 9.4 to 9.7 by axis.", "The remaining notes are on the crystal's structure and ground state.", "The gap of an oxide of Zn, Cd, In or tetravalent Sn in r²SCAN is often half the real one."], "caution": "Some of these results are doubtful; see the notes after them.", "structure": {"cell": {"a": 4.958, "c": 9.901}, "sites": [["Zn", "8d", 0.1943, 0.25, 0.125], ["O", "4a", 0, 0, 0], ["S", "4b", 0, 0, 0.5]], "relaxed_in": "r²SCAN", "starting_structure": "a calculated one from the Open Quantum Materials Database"}, "values": {"host_band_gap_eV": 2.56, "stable_charges": null, "transition_levels": [{"charges": "+2/+1", "above_valence_band_eV": null, "below_conduction_band_eV": null}, {"charges": "+1/0", "above_valence_band_eV": null, "below_conduction_band_eV": null}, {"charges": "0/-1", "above_valence_band_eV": null, "below_conduction_band_eV": null}], "formation_energy_with_fermi_level_at_valence_band_top_eV": {"+3": null, "+2": null, "+1": null, "0": 2.5, "-1": 3.44}, "formation_energy_with_fermi_level_in_mid_gap_eV": null, "growth_for_these_energies": {"favours_the_defect": "most", "chemical_potentials_from_elements_at_0_K_eV": {"N": -1.03, "S": -1.96}, "in_equilibrium_with": ["the phases into which the crystal would decompose, in its place", "N₂ gas at 1000 K and 1 bar", "elemental Zn", "solid ZnS from the Materials Project"]}, "unpaired_electrons": {"+2": null, "+1": null, "0": 1, "-1": 0}, "capture_of_a_carrier": {"charge_before": 0, "captures": "electron", "zero_phonon_line_eV": 1.61, "relaxation_energy_eV": 0.44, "mean_phonon_energy_meV": 42, "huang_rhys_factor": null, "classical_barrier_to_nonradiative_capture_eV": null, "emission_peak_if_radiative_eV": 1.18, "emission_width_at_300_K_eV": 0.39}}, "ground_state": {"method": "r²SCAN", "program": "our DFT code", "energy_above_hull_meV_per_atom": 65, "magnetic_order": "none"}, "notes_on_the_results": {"notes": ["Aligned by the mean electrostatic potential, HSE06's valence-band top lies 0.57 eV below r²SCAN's, and its conduction-band bottom 0.26 eV above r²SCAN's, whose gap is 1.73 eV with the supercell's settings. Unless it is said below, a deep level stays put while those edges move, so its depth changes by that edge's shift.", "The formation energies and levels are from single points in our DFT code with r²SCAN, at the same k-point, on the structures that VASP relaxed: the perfect cell's and the defect's at charges of +3, +2, +1, 0 and −1, and also as the trapped hole distorts it. The elements' energies are our DFT code's too, as the chemical potentials are. The structures, the spins, the orbitals that decide which states count and the relaxation that follows a capture are VASP's. So are r²SCAN's own gap and band edges above.", "At a charge of −1, it has 4 Zn at 1.96 Å, where S had 4 Zn at 2.32 Å. At a charge of 0, with one unpaired electron and 54% of the atoms' spin on one N, it has 4 Zn at 2.00 to 2.03 Å, where S had 4 Zn at 2.32 Å. At a charge of +1, it has 1 S at 1.83 Å and 3 Zn at 2.01 to 2.06 Å, where S had 4 Zn at 2.32 Å (of which 1 Zn is now 3.62 Å away), and lies 1.0 Å off the site, and one S atom has moved 0.8 Å towards the defect's site. At a charge of +2, with one unpaired electron and 70% of the atoms' spin on one N, it has 1 S at 1.68 Å and 2 Zn at 2.01 to 2.03 Å, where S had 4 Zn at 2.32 Å (of which 2 Zn are now 2.88 to 3.69 Å away), and lies 1.0 Å off the site, and one S atom has moved 1.1 Å towards the defect's site.", "These energies put the crystal 65 meV per atom above its competing phases of other formulas, so it is taken as level with them, which narrows the chemical potentials' range or fixes them.", "At a charge of 0 the defect can capture an electron from the conduction-band bottom, which frees 1.61 eV. The atoms then move, by 1.9 amu^½ Å in mass-weighted distance, and give 0.44 eV to phonons, so the emission peaks at 1.18 eV. Of that relaxation, 0.18 eV is the correction for the cell's size, mostly for the ions' polarisation beyond it. The motion and its forces are only those within the cell. By the forces that set off that motion, the phonons' mean energy is 42 meV. That makes the band 0.32 eV wide at half its height in the cold, and 0.39 eV at 300 K. The classical barrier to capture and the Huang–Rhys factor are too sensitive to the small forces that were left on the initial structure to be given. Any error in HSE06's gap passes into these energies. Stiff modes rule the phonons' mean energy, so a Huang–Rhys factor made from it would be a lower bound. In our tests in GaN, this method's emission peaks were 0.15 to 0.9 eV too low.", "N₂ and O₂ are taken as no richer than at 1000 K and 1 bar, and all else is at 0 K. No growth is in equilibrium with so unstable a crystal. Its own atoms' chemical potentials are on average 0.07 eV higher than those that are used, and one element's may be many times that, which would shift the formation energies, but not the levels.", "At a charge of +3, where it isn't stable, the last carriers may be the band's own, which only so small a cell holds near the defect. The charge +1 came out stable by no more than this method's error, so it may not be stable at all. Only the nearest neighbours are listed, so longer bonds may be left out. HSE06 often makes so wide a gap too narrow, by a few tenths of an eV or, in the widest, by over 2 eV, so levels may lie further from one edge or both than is given, and one just inside the true gap may be missed. The edges' error also passes into the formation energies of charged states, and of those with a shallow or localised carrier.", "With two or more holes, this defect may have a lower structure than the search found, since the atoms around it can then bond or move in more ways than were tried. So the values that this is likeliest to change aren't given, and the others are for the structures that were found."]}, "run_times": {"this_property": ["Our DFT code, r²SCAN single point, 8 runs: from 6 s (8 atoms, 75 k-points) to 57 s (64 atoms, 1 k-point, spin-polarised, charged cell) on 4 vCPUs (Intel Xeon), summing to 4.2 min.", "Our DFT code, HSE06 single point with band energies (8 atoms, 75 k-points, bands at 1 k-point): 17 s on 16 vCPUs (AMD EPYC).", "Our DFT code, r²SCAN single point with band energies (8 atoms, 147 k-points, bands at 4 k-points): 8 s on 4 vCPUs (AMD EPYC).", "Our DFT code, r²SCAN DFPT Γ-point phonons, permittivity and Born charges with their ground state (8 atoms, 128 k-points, 432-point k-mesh for the density and further k-points of its own for the field's response): 28 s on 16 vCPUs (AMD EPYC).", "pydefect, finite-size charge corrections, 26 runs: 2 to 4 s each on 4 vCPUs (AMD EPYC), summing to 63 s.", "Our DFT code, r²SCAN single point with band energies (8 atoms, 147 k-points, bands at 18 k-points): 9 s on 4 vCPUs (Intel Xeon).", "Its runs, timed or not, include those on the perfect crystal, and any on an element, but not those behind its hull of competing phases."]}}